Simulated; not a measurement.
{"formula": "HfPd3", "space_group": "R-3m", "property": "electric field gradients and quadrupole couplings", "method": {"name": "r²SCAN", "program": "our DFT code", "known_error": "In our tests on 74 crystals, 83 quadrupole couplings of various elements lay typically 10% from the measured ones, and within 25% four times in five, though small ones can be far off."}, "notes": ["The gradients are for atoms at rest. Vzz is the tensor's principal value of largest size. A coupling is the size of eQVzz/h, for the isotope's tabulated quadrupole moment Q (Stone, IAEA, INDC(NDS)-0833, 2021). A site's number counts its element's sites in the structure's order.", "Spin–orbit coupling is left out, which can move the gradients at and beside Hf. In our tests it moved some heavy elements' by next to nothing, and Bi's in Bi₂Se₃ by over half."], "caution": "Some of these results are doubtful; see the notes after them.", "values": {"sites": {"Hf1": {"Vzz_1e21_V_per_m2": -10.2, "asymmetry": 0.0, "Vzz_axis": "along c", "isotope": "177Hf", "quadrupole_coupling_size_MHz": 831, "highest_NQR_line_MHz": 178}, "Hf2": {"Vzz_1e21_V_per_m2": -5.4, "asymmetry": 0.0, "Vzz_axis": "along c", "isotope": "177Hf", "quadrupole_coupling_size_MHz": 440, "highest_NQR_line_MHz": 94.3}, "Pd1": {"Vzz_1e21_V_per_m2": -10.6, "asymmetry": 0.51, "isotope": "105Pd", "quadrupole_coupling_size_MHz": 169, "highest_NQR_line_MHz": 48.4}, "Pd2": {"Vzz_1e21_V_per_m2": 7.73, "asymmetry": 0.22, "isotope": "105Pd", "quadrupole_coupling_size_MHz": 123, "highest_NQR_line_MHz": 36.7}}}, "structure": {"cell": {"a": 5.618, "c": 20.799}, "sites": [["Hf", "3a", 0, 0, 0], ["Hf", "6c", 0, 0, 0.2194], ["Pd", "9e", 0.5, 0, 0], ["Pd", "18h", 0.1643, 0.8357, 0.556]], "relaxed_in": "r²SCAN", "starting_structure": "a calculated one from the Alexandria database"}, "ground_state": {"method": "r²SCAN", "program": "our DFT code", "energy_above_hull_meV_per_atom": 13, "magnetic_order": "none"}, "notes_on_the_results": {"notes": ["The gradient at Pd1 and Pd2 is what is left of large parts that cancel. In our repeats of gradients over 0.3 × 10²¹ V/m² that passed our other checks, our DFT code's and VASP's sizes differed by over a quarter at 3 of 36 sites of Pd and 12 of 55 of Pt.", "At Pd1 and Pd2, a coarser mesh of k-points may change the gradient by up to a quarter, or by 0.04 × 10²¹ V/m² where it is small.", "The remaining notes are on the crystal's structure and ground state.", "The crystal lies 13 meV per atom above another structure of this formula, a measured one (COD 1523506) in space group P6_3/mmc."]}, "run_times": {"this_property": ["Our DFT code, r²SCAN single point with electric field gradients, 2 runs (12 atoms): 15 s (675 k-points) and 45 s (1,323 k-points) on 16 vCPUs (Intel Xeon)."]}}